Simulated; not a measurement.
{"formula": "Ba3Sb2P", "space_group": "P-62m", "property": "Raman spectrum", "method": {"name": "harmonic modes at Γ, from force constants by displacements in r²SCAN+rVV10, and Born charges and Raman tensors by perturbation theory in r²SCAN, with Placzek's formula for a powder's areas at 532 nm and 300 K, off resonance", "program": "The DFT code, with our own scripts for the modes, their symmetries and their areas", "known_error": "In our tests on 40 insulators, half of 110 measured Raman lines were met within 1.4%, and nine in ten within 7%; the line of largest area was the one that is measured strongest in 8 of 10 crystals (whose spectra we took from memory), and no efficiency was set against a measured one."}, "notes": ["Strongest means of largest area. Widths aren't calculated, and a narrow line may stand taller.", "Only a few kinds of bond are examined in naming a mode's motion, so it may also stretch others.", "Polar modes are given at their transverse frequencies, with only the Raman area that is scattered within about 15 cm⁻¹ of those. Their longitudinal and oblique waves scatter at other frequencies, and are left out of the lines, the total and the shares.", "Stability away from Γ wasn't calculated.", "The values leave out spin–orbit coupling.", "The remaining notes are on the crystal's structure and ground state.", "Without spin–orbit coupling, a narrow gap in r²SCAN+rVV10 of a compound of Sb, Te, Hg or Tl can be too wide as well as too narrow.", "With spin–orbit coupling a gap in r²SCAN+rVV10 is usually too narrow, so it needn't be nearer the real one than the gap without."], "caution": "Some of these results are doubtful; see the notes after them.", "values": {"lines_allowed_by_symmetry": 15, "strongest_line_cm-1": 159, "strongest_line_percent_of_area": 90, "strongest_line_efficiency_1e-9_per_cm_per_sr": 62000, "total_efficiency_1e-9_per_cm_per_sr": 69000, "lines": [{"frequency_cm-1": 57, "symmetry": "E″", "area_percent_of_strongest": "<1", "kinetic_energy_and_motion": "Ba 62%, Sb 37%"}, {"frequency_cm-1": 66, "symmetry": "E′", "area_percent_of_strongest": "<1", "kinetic_energy_and_motion": "Ba 59%, Sb 40%"}, {"frequency_cm-1": 69, "symmetry": "E″", "area_percent_of_strongest": 4, "kinetic_energy_and_motion": "Sb 54%, Ba 45%"}, {"frequency_cm-1": 80, "symmetry": "A1′", "area_percent_of_strongest": 3, "kinetic_energy_and_motion": "Ba 97%"}, {"frequency_cm-1": 82, "symmetry": "E′", "area_percent_of_strongest": "<1", "kinetic_energy_and_motion": "Ba 93%"}, {"frequency_cm-1": 88, "symmetry": "E′", "area_percent_of_strongest": "<1", "kinetic_energy_and_motion": "Ba 80%"}, {"frequency_cm-1": 88, "symmetry": "E″", "area_percent_of_strongest": "<1", "kinetic_energy_and_motion": "Ba 52%, Sb 47%"}, {"frequency_cm-1": 94, "symmetry": "E″", "area_percent_of_strongest": "<1", "kinetic_energy_and_motion": "Sb 61%, Ba 38%; turns Sb₂ groups"}, {"frequency_cm-1": 111, "symmetry": "A1′", "area_percent_of_strongest": "<1", "kinetic_energy_and_motion": "Ba 100%"}, {"frequency_cm-1": 112, "symmetry": "E′", "area_percent_of_strongest": "<1", "kinetic_energy_and_motion": "Sb 54%, Ba 45%"}, {"frequency_cm-1": 116, "symmetry": "E′", "area_percent_of_strongest": "<1", "kinetic_energy_and_motion": "Ba 50%, Sb 50%"}, {"frequency_cm-1": 159, "symmetry": "A1′", "area_percent_of_strongest": 100, "kinetic_energy_and_motion": "Sb 97%; stretches Sb–Sb"}, {"frequency_cm-1": 163, "symmetry": "E″", "area_percent_of_strongest": "<1", "kinetic_energy_and_motion": "P 97%; turns P₂ groups"}, {"frequency_cm-1": 182, "symmetry": "E′", "area_percent_of_strongest": "<1", "kinetic_energy_and_motion": "P 88%; shifts P₂ groups"}, {"frequency_cm-1": 374, "symmetry": "A1′", "area_percent_of_strongest": 2, "kinetic_energy_and_motion": "P 100%; stretches P–P"}], "optical_modes_by_where_symmetry_allows_them": {"Raman": "4A1′ + 5E″", "infrared": "3A2″", "Raman and infrared": "6E′", "neither Raman nor infrared": "A1″ + 3A2′"}, "mean_electronic_permittivity": 8.29}, "structure": {"cell": {"a": 8.974, "c": 6.753}, "sites": [["Ba", "3f", 0.2897, 0, 0], ["Ba", "3g", 0.6623, 0, 0.5], ["Sb", "4h", "1/3", "2/3", 0.2134], ["P", "2e", 0, 0, 0.3303]], "relaxed_in": "r²SCAN+rVV10", "starting_structure": "a calculated one from the Open Quantum Materials Database"}, "ground_state": {"method": "r²SCAN+rVV10", "program": "dft", "energy_above_hull_meV_per_atom": 28, "magnetic_order": "none"}, "notes_on_the_results": {"notes": ["In the vibration at 159 cm⁻¹, with the largest move of an atom taken as 0.1 Å, the first-order changes of length include +0.20 Å for Sb–Sb (2.88 Å long) and −0.06 to +0.05 Å for Ba–Sb (3.51 to 3.55 Å long, and changing most at 3.55).", "For the three strongest lines, the sites with at least 15% of the kinetic energy are: Sb (97%) in the A1′ line at 159 cm⁻¹; Sb (54%) and Ba2 (35%) in the E″ line at 69 cm⁻¹; Ba1 (54%) and Ba2 (44%) in the A1′ line at 80 cm⁻¹. An element's sites are numbered in the structure's order.", "With a least direct gap of only 0.91 eV in r²SCAN+rVV10, the Raman strengths are rough, and in our test a gap of 1.2 eV gave ZnO the wrong strongest line. They grow fast as a gap narrows, so any error in the gap shows in them, and a laser of 2.33 eV that is near the real gap, or above it, gives other strengths, by resonance."]}, "run_times": {"this_property": ["r²SCAN+rVV10 finite-difference Γ-point phonons with their ground state (12 atoms, 80 k-points): 75 s on 16 vCPUs (AMD EPYC).", "r²SCAN DFPT permittivity and Born charges with their ground state (12 atoms, 80 k-points, 441-point k-mesh for the density and further k-points of its own for the field's response): 3.0 min on 16 vCPUs (AMD EPYC).", "r²SCAN DFPT Raman tensors and χ⁽²⁾ with their ground state (12 atoms, 36 k-points, 200-point k-mesh for the density and further k-points of its own for the field's response): 8.8 min on 16 vCPUs (AMD EPYC).", "Together these used 3.5 vCPU-hours."]}}